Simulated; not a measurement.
{"material": "amorphous As₄₈Si₈Se₂₆Te₁₈", "nominal_atomic_percent": {"As": 48.0, "Se": 26.0, "Si": 8.0, "Te": 18.0}, "how_its_cells_were_made": "A learned potential (a NEP) cooled 6 melts of about 100 atoms (starting temperature 1200 K) at 0.7 K/ps, under 0.3 GPa, and another, PET-MAD, annealed them. VASP, in r²SCAN+rVV10 without spin, then relaxed each glass's atoms and volume at 0 K. The melts were cooled under a load, which was chosen to bring six trial glasses near their measured densities. So fast a quench leaves more disorder than a real glass has, and the composition may really crystallise or unmix.", "cell": "Number 6 of 6. One cell's values scatter about the glass's.", "atoms_in_the_cell": {"As": 48, "Se": 26, "Si": 8, "Te": 18}, "structure": {"method": "A learned potential's quench, last relaxed in r²SCAN+rVV10 by our DFT code.", "cubic_cell_side_angstrom": 14.326, "positions_angstrom": {"As": [[8.1, 7.43, 4.13], [6.09, 4.9, 5.57], [0.07, 6.65, 0.91], [4.08, 12.01, 13.23], [9.71, 8.43, 1.19], [13.75, 1.1, 8.12], [11.26, 1.71, 1.01], [5.44, 11.56, 0.97], [13.68, 1.68, 5.69], [5.83, 6.55, 3.72], [5.78, 3.01, 3.01], [12.28, 5.9, 1.95], [4.03, 8.05, 4.65], [0.43, 8.32, 2.74], [12.87, 0.36, 14.08], [3.57, 11.03, 2.57], [7.93, 0.52, 5.25], [11.8, 0.21, 11.89], [0.52, 3.84, 6.19], [4.31, 8.0, 7.11], [13.59, 11.61, 4.01], [5.1, 4.15, 8.72], [13.16, 7.33, 9.61], [1.24, 0.18, 5.1], [8.12, 2.26, 3.5], [12.97, 10.84, 9.93], [2.11, 2.02, 3.68], [0.92, 8.39, 8.62], [8.12, 9.55, 2.8], [8.2, 13.25, 8.51], [9.14, 11.82, 10.36], [13.03, 7.07, 4.06], [4.51, 13.13, 7.08], [10.91, 2.51, 11.45], [0.13, 13.06, 7.77], [6.66, 5.91, 0.61], [12.05, 12.29, 7.97], [2.87, 3.52, 5.45], [3.58, 8.71, 1.57], [5.24, 1.11, 6.58], [10.85, 3.49, 13.68], [9.49, 13.9, 12.61], [6.87, 11.45, 11.22], [4.16, 13.37, 9.47], [5.97, 10.12, 9.36], [9.26, 0.36, 0.61], [6.52, 13.73, 10.33], [13.62, 8.11, 13.38]], "Se": [[12.98, 3.79, 2.93], [13.15, 4.16, 13.39], [4.29, 7.7, 11.09], [5.06, 10.26, 4.33], [9.83, 10.37, 4.38], [6.46, 3.49, 0.71], [11.48, 0.28, 8.49], [1.1, 1.59, 11.54], [8.97, 6.1, 1.34], [7.17, 5.67, 12.58], [13.43, 10.22, 1.99], [7.17, 13.1, 3.73], [0.72, 6.84, 11.81], [5.72, 9.18, 0.53], [8.69, 1.56, 11.47], [2.18, 9.29, 13.98], [7.82, 8.29, 6.45], [10.25, 14.08, 5.04], [0.27, 13.58, 3.05], [1.76, 2.31, 0.49], [4.21, 3.84, 10.95], [3.6, 5.7, 13.89], [11.5, 7.14, 12.66], [6.86, 5.87, 9.17], [8.67, 9.27, 13.5], [3.77, 11.0, 9.69]], "Si": [[9.39, 12.49, 3.68], [2.34, 0.71, 13.29], [2.73, 7.45, 12.71], [10.49, 9.12, 12.12], [0.08, 5.08, 4.19], [6.32, 6.71, 7.12], [14.25, 2.18, 13.44], [4.96, 5.7, 12.02]], "Te": [[0.59, 12.53, 10.33], [2.33, 6.36, 7.68], [9.63, 9.24, 9.7], [6.81, 2.17, 8.44], [11.82, 4.34, 7.5], [1.37, 10.65, 5.27], [4.37, 0.8, 2.87], [10.36, 12.44, 1.39], [11.99, 11.15, 12.37], [13.76, 9.1, 6.59], [13.66, 4.76, 9.54], [2.37, 5.39, 3.19], [11.17, 7.05, 7.81], [8.61, 4.24, 5.17], [6.7, 11.58, 7.18], [4.79, 0.26, 13.03], [2.96, 1.83, 7.7], [1.62, 12.72, 13.99]]}}, "density": {"method": "The volume that VASP's r²SCAN+rVV10 gave after the learned potential's quench.", "known_error": "It was about 4% under the measured density in 32 chalcogenide glasses and films.", "g_per_cm3": 4.61}, "thermal_conductivity": {"method": "Calculated by the harmonic theory of Allen and Feldman, in r²SCAN+rVV10 without spin, by our plane-wave PAW DFT code. That relaxed the cell's atoms again at its volume, to 0.003 eV/Å, and found its force constants by perturbation theory, at 300 eV and Γ. They were interpolated to 4×4×4 wavevectors, with the long-ranged forces of the Born charges. A mode's diffusivity sums its couplings to the others by the heat flux, and we gave that sum's delta function a Gaussian's standard deviation of 0.41 meV, which is four spacings of the lower half of the modes. The modes have Bose–Einstein statistics, and the structure is frozen at every temperature. Anharmonicity, the long free paths of sound waves, any electrons' heat and a film's interfaces are left out.", "known_error": "It usually reads low, and it failed its check on changes. For about 35 chalcogenide glasses and films at room temperature, it gave a median of about 0.75 of the measured value, and 0.6 to 1.15 for eight in ten. Most bulk selenides read about 0.7, as did Ge₂Sb₂Te₅, the best-measured film, while one laboratory's films and two Te-rich glasses mostly read high. It followed the changes among bulk Ge–Ga–Se glasses, but among like tellurides it did worse than assuming none. Other temperatures are unchecked, and many such glasses soften or crystallise below 600 K.", "cautions": ["Some of these results are doubtful; see the notes after them."], "at_300_k_w_per_m_k": 0.135, "along_x_y_and_z_at_300_k_w_per_m_k": [0.114, 0.145, 0.146], "by_temperature_w_per_m_k": {"100 K": 0.124, "150 K": 0.13, "200 K": 0.133, "250 K": 0.134, "300 K": 0.135, "400 K": 0.136, "500 K": 0.136, "600 K": 0.136}, "notes_on_the_results": {"cautions": ["In this cell, some interpolated modes away from Γ are imaginary, and are left out."]}}, "dielectric_response": {"method": "Perturbation theory in r²SCAN+rVV10 by our DFT code, on one shifted k-point, with the ions' part from the harmonic modes at Γ. One soft mode can dominate that part in a cell.", "known_error": "These weren't checked against measurements, and defect levels in a quenched cell's gap can inflate them. In 99 chalcogenide cells the electronic constant was a median 6% above that of a method in VASP, and the static one 9%. In this cell, the program warned that the k-points may be too few for this response.", "electronic_dielectric_constant": 10.5, "static_dielectric_constant": 14.2, "mean_born_charges_e": {"As": 0.72, "Se": -1.44, "Si": 2.37, "Te": -0.89}}, "run_times": ["r²SCAN+rVV10 relaxation, perturbation theory with a field and Allen–Feldman sums in our DFT code (100 atoms): 1,234 s on 16 vCPUs (AMD EPYC)."]}